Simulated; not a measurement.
{"formula": "C10H14O2", "space_group": "P2_1/c", "property": "orbital make-up of the electronic states", "method": {"name": "r²SCAN+rVV10, with Löwdin's projections of the states", "program": "our DFT code", "known_error": "In our tests on 61 crystals, our DFT code and VASP agreed within 0.05 eV on a centre and 1 point on a share nine times in ten, but another choice of orbitals often changes a share by 10 to 60% of itself, and typically moves a centre by 0.1 eV, or by 0.3 for an early metal's d and 0.7 for a metal's p."}, "notes": ["Our DFT code projects the states on free atoms' orbitals, made orthogonal by Löwdin's method, and our own script averages over energy, so counts and shares are approximate.", "A shell's centre is the mean energy of the middle 80% of its filled states, over all its element's atoms, and its marks are the means around their 10% and 90% points. Its count includes its share of the bonds, so a formally empty shell has one too.", "What a shell has below the lowest energy that is counted, as in the 2s bands of N, O and F, is left out, so its count can be short.", "Energies are from the valence-band top, and states are counted down to −12 eV. A shell may have gaps between its marks, so its centre is a mean and needn't be a level. Weight in a distant band can pull a mark far out, and the centre too.", "The shares of the highest filled and the lowest empty state are means over any states that are degenerate with them. Those within 0.3 eV can differ, since a flatter band nearby can outweigh that state.", "The rest of the states lies in shells that aren't named, such as most elements' outer s, or in no orbital, as between the atoms.", "The remaining notes are on the crystal's structure and ground state.", "In a crystal of molecules, the gap in r²SCAN+rVV10 was typically 35 to 45% narrower than by G₀W₀ in our tests."], "structure": {"cell": {"a": 6.361, "b": 8.733, "c": 9.098, "beta": 121.42}, "sites": [["C", "4e", 0.0372, 0.2456, 0.2581], ["C", "4e", 0.314, 0.582, 0.3632], ["C", "4e", 0.3445, 0.5919, 0.5261], ["C", "4e", 0.4294, 0.0239, 0.6584], ["C", "4e", 0.4694, 0.0103, 0.8352], ["H", "4e", 0.0549, 0.6582, 0.8297], ["H", "4e", 0.1311, 0.1761, 0.2092], ["H", "4e", 0.1711, 0.2111, 0.8855], ["H", "4e", 0.2264, 0.6645, 0.5491], ["H", "4e", 0.2398, 0.0578, 0.5645], ["H", "4e", 0.4585, 0.5858, 0.1137], ["H", "4e", 0.4456, 0.6082, 0.8434], ["O", "4e", 0.132, 0.656, 0.2209]], "relaxed_in": "r²SCAN+rVV10", "starting_structure": "a measured one from the Crystallography Open Database"}, "values": {"filled_shells": {"C 2p": {"electrons_per_atom": 2.9, "centre_eV": -5.42, "lower_mark_eV": -9.1, "upper_mark_eV": -1.8}, "H 1s": {"electrons_per_atom": 0.7, "centre_eV": -5.64, "lower_mark_eV": -9.7, "upper_mark_eV": -3.2}, "O 2p": {"electrons_per_atom": 4.2, "centre_eV": -4.98, "lower_mark_eV": -8.5, "upper_mark_eV": -1.5}}, "shares_within_0.3_eV_of_the_valence_band_top_percent": {"C 2p": 62, "O 2p": 30, "H 1s": 7, "the rest": 1}, "shares_within_0.3_eV_of_the_conduction_band_bottom_percent": {"C 2p": 83, "H 1s": 7, "the rest": 9}, "shares_of_the_highest_filled_state_percent": {"C 2p": 63, "O 2p": 30, "H 1s": 6, "the rest": 1}, "shares_of_the_lowest_empty_state_percent": {"C 2p": 81, "H 1s": 9, "the rest": 10}}, "ground_state": {"method": "r²SCAN+rVV10", "program": "our DFT code", "energy_above_hull_meV_per_atom": 160, "magnetic_order": "none"}, "notes_on_the_results": {"notes": ["The remaining notes are on the crystal's structure and ground state.", "Its volume ends 5% smaller than in the measured structure from which it began. The calculation leaves out thermal and zero-point expansion."]}, "run_times": {"this_property": ["Our DFT code, r²SCAN+rVV10 single point with density of states (52 atoms, 48 k-points, 441-point k-mesh for the density of states): 67 s on 16 vCPUs (Intel Xeon)."]}}